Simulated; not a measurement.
{"formula": "Zn2SiO4", "space_group": "R-3", "property": "spin–orbit splittings at the band edges", "method": {"name": "r²SCAN with spin–orbit coupling", "program": "dft", "known_error": "In our tests on 11 semiconductors with no atom heavier than tellurium, r²SCAN's split-off energies were typically 5% under the measured ones (in Carrier and Wei, arXiv:cond-mat/0403409), while its gaps are usually too narrow, and its spin splittings have had only one test against measurement (Sakano et al., arXiv:1205.3005)."}, "notes": ["The bands, and so the gap, were made self-consistent with spin–orbit coupling, with no atom moved.", "The crystal has an inversion, which with time reversal keeps every level twofold, so no band's spins are split.", "The remaining notes are on the crystal's structure and ground state.", "The gap in r²SCAN is typically 20 to 30% too narrow, by our tests."], "values": {"r²SCAN_gap_without_the_coupling_eV": 3.49, "r²SCAN_gap_with_the_coupling_eV": 3.49, "valence_top_at": "Γ", "conduction_bottom_at": "Γ", "valence_spin_splitting_meV": 0, "valence_spin_splitting_coefficient_α_eV_Å": 0, "conduction_spin_splitting_meV": 0, "conduction_spin_splitting_coefficient_α_eV_Å": 0}, "measured": ["Measured: band gap 5.4 eV (willemite)."], "structure": {"cell": {"a": 13.944, "c": 9.288}, "sites": [["Zn", "18f", 0.0171, 0.2095, 0.0844], ["Zn", "18f", 0.0222, 0.2144, 0.4184], ["Si", "18f", 0.0155, 0.2114, 0.7504], ["O", "18f", 0.0035, 0.3219, 0.7488], ["O", "18f", 0.0771, 0.2058, 0.8965], ["O", "18f", 0.0821, 0.208, 0.6068], ["O", "18f", 0.1049, 0.2153, 0.2501]], "relaxed_in": "r²SCAN", "starting_structure": "a measured one from the Crystallography Open Database"}, "ground_state": {"method": "r²SCAN", "program": "dft", "energy_above_hull_meV_per_atom": 0, "magnetic_order": "none"}, "notes_on_the_results": {"notes": ["Without the coupling, neither edge is a threefold level that lies clear of the other bands, so no split-off energy is given."]}, "run_times": {"this_property": ["r²SCAN+SOC single point with band energies (42 atoms, 3×3×3 k-mesh, with a search for the band edges): 25 min on 16 vCPUs (Intel Xeon)."]}}